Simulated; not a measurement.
{"series": "Permittivity and gap: perovskite SrTiO₃ with 1 Bi for Sr in 8 formula units, made neutral, in the lowest arrangement found, stress-free", "what_changes": "what makes it neutral", "about": "These values are gathered from the members' own records, and the series may have further members that aren't given here. A pair of members is compared in the methods that have both. The methods disagree on it if two put it in opposite orders, each by more than any stated margin, and it's otherwise too close to tell if one is within that margin. Signs are counted likewise. A percentage is null where the mean size is within the margin. Agreement between methods doesn't show that they're right.", "quantities": [{"quantity": "1000 over the mean static permittivity"}, {"quantity": "the permittivity between fields of ±1 MV/cm along the most polarisable axis", "methods_and_checks": ["DFT in VASP at 0 K, in small ordered cells, from structures that the learned potential PET-MAD proposed. Each functional has its own relaxations. Of the checks against measurements that bear on such cells, r²SCAN+rVV10 passed none and missed 1, as the members' records say. A doped cell is one arrangement in one shape of cell, either of which can decide the sign of a change."], "agreement": {"margin": 6.1, "all methods": {"on_each_pair's_order": {"agree": 1, "disagree": 0}}}}, {"quantity": "the gap, in eV", "methods_and_checks": ["DFT in VASP at 0 K, in small ordered cells, from structures that the learned potential PET-MAD proposed. Each functional has its own relaxations, but for the hybrids and any G₀W₀, which are on the r²SCAN+rVV10 structures. Of the checks against measurements that bear on such cells, HSE06 passed 1 and missed none, as the members' records say. A doped cell is one arrangement in one shape of cell, either of which can decide the sign of a change."], "agreement": {"margin": 0.02, "all methods": {"on_each_pair's_order": {"agree": 0, "disagree": 1}}}}]}